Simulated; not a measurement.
{"formula": "CaLaPd2P2", "space_group": "P6_3/mmc", "property": "relaxed structure and formation energy", "method": {"name": "r²SCAN", "program": "dft", "known_error": "On compounds other than oxides and halides in our tests, it missed measured formation enthalpies by 0.06 eV per atom and volumes by 1.6% on average. Its competing phases and elements may have used any of our builds. Put on one zero, their energies agreed within 0.13 meV per atom in nine of ten, but about one magnetic run in fifty ended in another state."}, "notes": ["A learned potential took the relaxation's first steps, and DFT finished it. No distortion of lower symmetry was looked for, except any that an order of spins or orbitals brings, so the crystal may be unstable against one.", "The hull is built from a list of measured and predicted phases of these elements, in the same method. Most of those were relaxed by a learned potential and then loosely by DFT, which in a few left the potential's cell as it was.", "In our tests the cohesive energies of 22 transition metals missed by 0.4 eV per atom on average, and a compound carries its elements' errors in proportion.", "The states at the Fermi level are averaged over about 0.1 eV."], "structure": {"cell": {"a": 4.173, "c": 16.259}, "sites": [["Ca", "2b", 0, 0, 0.25], ["La", "2a", 0, 0, 0], ["Pd", "4f", "1/3", "2/3", 0.132], ["P", "4f", "1/3", "2/3", 0.6221]], "relaxed_in": "r²SCAN", "before_relaxation": {"source": "a calculated one, made by putting other elements into a structure from the Materials Project or the Crystallography Open Database and relaxing it with the learned potential PET-OMat", "space_group": "P6_3/mmc", "cell": {"a": 4.183, "c": 16.431}, "sites": [["Ca", "2b", 0, 0, 0.25], ["La", "2a", 0, 0, 0], ["Pd", "4f", "1/3", "2/3", 0.1312], ["P", "4f", "1/3", "2/3", 0.6209]]}}, "values": {"formation_energy_eV_per_atom": -1.299, "energy_above_hull_meV_per_atom": 0, "cohesive_energy_eV_per_atom": 4.8, "band_gap_eV": 0.0, "states_at_fermi_level_per_eV_per_atom": 0.23, "unenhanced_sommerfeld_coefficient_mJ_per_K2_per_mol_of_atoms": 0.55, "density_g_per_cm3": 6.15, "volume_Å3_per_atom": 20.43, "magnetic_order": "none", "dimensions_of_bonding": 3, "is_polar": false, "nearest_neighbours_Å": {"Pd–P": 2.41, "Ca–Pd": 3.08, "La–P": 3.12}, "neighbours": {"Ca": "6 Pd at 3.08 Å and 6 P at 3.18 Å [CaP₆ trigonal prism]", "La": "6 P at 3.12 Å and 6 Pd at 3.23 Å [LaP₆ octahedron, angles 84 to 96°]", "Pd": "3 P at 2.41 Å, 3 Ca at 3.08 Å and 3 La at 3.23 Å [PdP₃ trigonal plane]", "P": "3 Pd at 2.41 Å, 3 La at 3.12 Å and 3 Ca at 3.18 Å"}, "shortest_distances_of_other_pairs_Å": {"Pd–Pd": 3.84}, "lowest_mixture_of_other_formulas": [{"formula": "CaPdP", "space_group": "Pmc2_1", "share_of_atoms": 0.5, "formation_energy_eV_per_atom": -1.133, "structure_is_by_analogy": true}, {"formula": "LaPdP", "space_group": "P6_3/mmc", "share_of_atoms": 0.5, "formation_energy_eV_per_atom": -1.442, "structure_is_from": "the Materials Project"}], "energy_above_that_mixture_meV_per_atom": -11}, "notes_on_the_results": {"notes": ["Through its 6 P, Ca shares faces with 2 La, edges with 6 Ca and 6 Pd, and corners with 12 La and 6 Pd. Through its 6 P, La shares faces with 2 Ca, edges with 6 La and 6 Pd, and corners with 12 Ca and 6 Pd. Through its 3 P, Pd shares edges with 3 Ca and 3 La, and corners with 3 Ca, 3 La and 6 Pd (Pd–P–Pd 120°).", "The formation energy is relative to fcc Ca, double hcp La, fcc Pd (ferromagnetic in r²SCAN, unlike the real metal; the moments lower that metal by about 10 meV per Pd atom) and black P (measured enthalpies usually start from red P or else from white P, which lies higher).", "Another structure of this formula, one from Alexandria in space group P-3m1, lies 3 meV per atom below the crystal, which counts as a tie, and has nearly the same volume.", "No lower state came from starting with parallel spins."]}, "run_times": {"relaxation_and_ground_state": ["The learned potential PET-MAD, first guess at the structure, which DFT may not use (12 atoms): 8 s on 4 vCPUs (AMD EPYC).", "r²SCAN single point, 5 runs (12 atoms): from 9 s (243 k-points, light settings) to 16 s (243 k-points, spin-polarised, light settings) on 4 vCPUs (AMD EPYC), summing to 71 s.", "r²SCAN relaxation (12 atoms, 243 k-points, 7 steps): 13 s on 16 vCPUs (AMD EPYC).", "r²SCAN single point with band energies (12 atoms, 300 k-points, bands at 96 k-points): 12 s on 16 vCPUs (AMD EPYC).", "Together these used 12 vCPU-minutes."]}}